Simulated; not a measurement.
{"series": "Ge on the Si site of Si in a stack of Si₀.₇₅Ge₀.₂₅ on Si(001), by its depth at interface 1, the (001) interface of Si₀.₇₅Ge₀.₂₅ under Si", "what_changes": "its depth, and with it the local bonds and strain, and the potential of any built-in field, which in a glass is an accident of this small cell", "about": "These values are gathered from the members' own records, and the series may have further members that aren't given here. A pair of members is compared in the methods that have both. The methods disagree on it if two put it in opposite orders, each by more than any stated margin, and it's otherwise too close to tell if one is within that margin. Signs are counted likewise. A percentage is null where the mean size is within the margin. Agreement between methods doesn't show that they're right.", "quantities": [{"quantity": "the formation energy of charge 0, in eV, with atoms exchanged with their elements", "methods_and_checks": ["Plane-wave PAW DFT, with waves that fade out about a cutoff of 510 eV and end at 561, the one k-point (¼, ¼, ¼) and 0.01 eV of Gaussian smearing. The meta-GGA r²SCAN and the screened hybrid HSE06 each relaxed all the atoms, at a fixed lattice. Each cell is a periodic stack of 200 to 350 atoms or so, and a charge's images are corrected for in a model of layered dielectrics. Each charge has the lowest form that a search found near that site with the charge kept at the defect. Where a level lies outside the stack's gap, one of its charges is only metastable, and may lie several eV over a form that gives its carrier to the bands. A layer's band edges are calculated apart, in the same functional on a k-mesh, and lined up by the potential at its inner atoms. They are the bulk material's, and lack a thin layer's confinement, though a monolayer's are those of the lone sheet. A crystal's have r²SCAN's shift from spin–orbit coupling, which nothing else has, and a glass's lie in the tails of its bands. Against 10 measured levels of dangling bonds at Si and SiC under SiO₂, HSE06 was 0.58 eV off on average (28% of the gap). That failed our check, as it did no better between like cases than predicting no change. On Si its +1/0 levels were on average 0.31 eV too low (28%), and its 0/−1 levels 0.13 eV too high (12%). On SiC those of a C adatom over a second-layer C, which may not be the measured centre, were 2.01 eV too high (62%). Against 46 measured levels of main-group defects in bulk crystals, placed in the middle of such stacks' channels, HSE06 gave a value for 43, and was 0.13 eV off on average (7% of the gap). That missed our marks, but beat predicting no change between like cases. Against 24 measured levels of transition metals placed likewise, HSE06 was 0.18 eV off on average (13% of the gap). That passed our check. Against 7 measured valence offsets of heterojunctions, HSE06 was 0.12 eV off on average (23% of their size). That missed our marks, but beat predicting no change between like cases. HSE06's isotropic hyperfine couplings were a median of 22% from 9 measured ones. That missed our marks, but beat predicting no change between like cases."], "members": [{"member": "0.7 Å into the Si from interface 1, the (001) interface of Si₀.₇₅Ge₀.₂₅ under Si (at Si125, which was bonded to four Si)", "HSE06": 0.04, "HISS": 0.01, "r²SCAN": 0.03}, {"member": "2.0 Å into the Si from interface 1, the (001) interface of Si₀.₇₅Ge₀.₂₅ under Si (at Si140, which was bonded to four Si)", "HSE06": 0.04, "HISS": 0.01, "r²SCAN": 0.03}, {"member": "3.4 Å into the Si from interface 1, the (001) interface of Si₀.₇₅Ge₀.₂₅ under Si (at Si145, which was bonded to four Si)", "HSE06": 0.04, "HISS": 0.01, "r²SCAN": 0.03}, {"member": "7.5 Å into the Si from interface 1, the (001) interface of Si₀.₇₅Ge₀.₂₅ under Si (at Si180, which was bonded to four Si)", "HSE06": 0.04, "HISS": 0.01, "r²SCAN": 0.03}], "agreement": {"margin": 0.05, "all methods": {"on_each_member's_sign": {"agree": 0, "disagree": 0, "too_close_to_tell": 4}, "on_each_pair's_order": {"agree": 0, "disagree": 0, "too_close_to_tell": 6}}, "HISS against HSE06": {"on_each_member's_sign": {"agree": 0, "disagree": 0, "too_close_to_tell": 4}, "on_each_pair's_order": {"agree": 0, "disagree": 0, "too_close_to_tell": 6}, "mean_difference": -0.03, "mean_absolute_difference_as_percent_of_the_mean_size": null, "mean_absolute_difference_in_changes_between_members_as_percent_of_their_mean_size": null}, "r²SCAN against HSE06": {"on_each_member's_sign": {"agree": 0, "disagree": 0, "too_close_to_tell": 4}, "on_each_pair's_order": {"agree": 0, "disagree": 0, "too_close_to_tell": 6}, "mean_difference": -0.01, "mean_absolute_difference_as_percent_of_the_mean_size": null, "mean_absolute_difference_in_changes_between_members_as_percent_of_their_mean_size": null}}}]}